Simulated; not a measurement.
{"step": "Rh(acac)(CO)* → Rh(acac)* + CO*", "abbreviations": {"acac": "acetylacetonate, C5H7O2"}, "face": "Rh(111)", "about": "Part of a network of reactions for the thermal atomic layer deposition of Rh on itself. The slab was cut from the crystal at rev-vdW-DF2's lattice (a = 3.811 Å), and is 6.6 Å thick, with its lowest 50% of atoms held. In rev-vdW-DF2's tests of this slab with Cl, CO and an adatom, a finer k-mesh than the energies' moved an energy of adsorption by up to 0.01 eV (0.6%), a wider cell (where the site was the same) by 0.04 eV (2.1%), and more held layers by 0.06 eV (3.0%), where the percentages are of those energies' mean size. The clean slab has no moment in rev-vdW-DF2, but r²SCAN+rVV10 has a magnetic state that is 3 meV an atom lower, which isn't used.", "method": "Plane-wave PAW DFT in our DFT code. rev-vdW-DF2 made the structures and vibrations, from starts that learned potentials proposed, and r²SCAN+rVV10, optB88-vdW and RPBE are single points on those structures. optB88-vdW is close kin to rev-vdW-DF2, so their agreement shows little, and RPBE has no dispersion, so it binds large fragments too weakly. A star marks what is adsorbed. Each fragment is alone in its cell on a clean face, where a film that grows is crowded and rough. Energies are electronic, with no zero-point energy unless they say so. The slab is Rh100, with its lowest 50 atoms held, in a cell of 1.57 nm² by 25 Å, with a dipole correction. Its k-mesh is 2×2 shifted for structures and 3×3 for energies, which are extrapolated from a Gaussian smearing of 0.2 eV. Each energy had a search for lower electronic states. rev-vdW-DF2's also tested for a magnet, and the other methods have spin only where it found one. Wavenumbers are with the slab held still, so by the reduced mass the stretch of a bond to one of its atoms is too low, by up to about half where that atom is much the lighter. Reactants and products are each at their lowest found, and apart, from runs that aren't among those timed here. Atoms count as bonded within 1.22 times the sum of their covalent radii plus 0.1 Å, and hollows of different stacking aren't told apart.", "search": "The learned potential PET-MAD began 18 scans and 40 guesses with the bonds half made, and refined the lowest, which it also tried at 24 other places. Another learned potential climbed from 32 copies of the lowest tops. DFT tried 4 of the lowest paths, and a lower one may exist. Moves between sites and conformers are taken to be faster than the step. One calculator jumped between all these structures, which is the likely cause of any warning on its trajectory's energy.", "known_errors": ["Against 15 barriers of small molecules on Ru, Rh, Ir and NiAl, derived from measurements (three are those of functionals that match molecular beams, one of them RPBE), the mean absolute error was 0.41 eV (46% of the mean size) in rev-vdW-DF2, 0.50 (55%) in r²SCAN+rVV10, 0.35 (39%) in optB88-vdW and 0.16 (18%) in RPBE. On average rev-vdW-DF2 put the 7 from the gas 0.56 eV (77%) too low, the 5 splittings on the surface 0.29 eV (31%) too low and the 3 recombinations 0.28 eV (22%) too high. In rev-vdW-DF2, 29 differences between them of over 0.2 eV (0.87 on average) were 58% off, and 86% had the right sign. So rev-vdW-DF2 missed our pass mark (0.2 eV and 25%, with differences under 50% off and 85% right in sign). RPBE met it. Trends between faces are barely tested. No measured case had a halogen, a precursor or a large ligand, or was on Mo or a silicide.", "In all 26 whole reactions that were checked against tabulated enthalpies (of metal halides, carbonyls and RuO₄), all four methods put the way from the gaseous precursor to the film too far uphill, by a mean 1.6 to 1.9 eV a molecule (47% to 57% of the mean size). Their spread doesn't show this error, and how it's shared among the steps is unknown.", "A random 162 steps were searched again on PET-MAD alone, about three times as hard and from another seed. In rev-vdW-DF2 its top was over 0.1 eV lower (about 14% of a typical barrier) in 24, and that much higher in 11. Only 10 of the lower ones were converged saddles that lead to the products, and those were at most 0.5 eV lower.", "As a test of the program alone, VASP made r²SCAN+rVV10 single points on the same structures for 1099 steps of smaller fragments without spin. Its barriers differed from our DFT code's by a mean 0.004 eV (0.6% of their mean size), and by at most 0.03."], "outcome": "The top is a saddle that was converged on DFT's forces, with a negative curvature along its mode. DFT relaxations from its two sides gave the structures before and after it. Those could stop at 0.05 eV/Å, so either may be a shelf and no true minimum.", "top_above_the_reactants_eV": {"rev-vdW-DF2": 0.53, "r²SCAN+rVV10": 0.57, "optB88-vdW": 0.51, "RPBE": 0.42, "range": "0.15 eV, 30% of their mean size (0.06 eV without RPBE)"}, "reaction_energy_eV": {"rev-vdW-DF2": 0.49, "r²SCAN+rVV10": 0.57, "optB88-vdW": 0.51, "RPBE": 0.32, "range": "0.25 eV, 53% of their mean size (0.08 eV without RPBE)", "signs": "agree"}, "rates": {"about": "By transition-state theory, at kT/h over the highest in free energy of the top and the two sides, with no tunnelling, diffusion or count of equivalent paths. Where two fragments meet, a constant is per site, and is to be multiplied by both coverages. The adsorbate's atoms vibrate harmonically on a rigid slab, with imaginary modes and those under 50 cm⁻¹ raised to that, which understates the entropy of what is loosely bound.", "°C": [200, 300, 400], "forward": {"rev-vdW-DF2_zero_point_change_to_the_top_eV": -0.02, "rev-vdW-DF2_prefactor_over_the_top_at_300_°C_per_s": "1.4e+13", "log10_rate_constant_per_s": {"rev-vdW-DF2": [7.7, 8.7, 9.4], "r²SCAN+rVV10": [7.3, 8.4, 9.1], "optB88-vdW": [7.9, 8.9, 9.5], "RPBE": [8.9, 9.7, 10.2], "range": [1.6, 1.3, 1.1], "range_without_RPBE": [0.6, 0.5, 0.4]}}, "backward": {"rev-vdW-DF2_zero_point_change_to_the_top_eV": -0.01, "rev-vdW-DF2_prefactor_over_the_top_at_300_°C_per_s": "2.4e+12", "log10_rate_constant_per_s": {"rev-vdW-DF2": [12.0, 12.1, 12.1], "r²SCAN+rVV10": [12.4, 12.4, 12.4], "optB88-vdW": [12.4, 12.4, 12.4], "RPBE": [11.4, 11.6, 11.7], "range": [1.0, 0.8, 0.7], "range_without_RPBE": [0.4, 0.3, 0.3]}}}, "in_rev-vdW-DF2": {"apart": {"Rh(acac)(CO)*": "Rh to 3 Rh; C to 1 Rh (×3); O to 1 Rh", "Rh(acac)*": "Rh to 3 Rh; C to 1 Rh", "CO*": "C to 3 Rh"}, "along_the_path": {"before": {"eV_against_the_top_on_the_structures_mesh": -0.5, "parting_Rh1–C16_Å": 1.97, "bonded": "Rh to 3 Rh; O to 1 Rh; C to 1 Rh (×2)"}, "top": {"eV_against_the_top_on_the_structures_mesh": 0.0, "parting_Rh1–C16_Å": 2.6, "bonded": "Rh to 3 Rh; C to 1 Rh; C to 2 Rh"}, "after": {"eV_against_the_top_on_the_structures_mesh": -0.11, "parting_Rh1–C16_Å": 3.42, "bonded": "Rh to 4 Rh; C to 1 Rh; C to 3 Rh"}}, "at_the_top": {"bonds_to_the_slab_Å": {"Rh1–Rh(s)": [2.42, 2.52, 2.74], "C8–Rh(s)": [2.25], "C16–Rh(s)": [1.99, 2.07]}, "own_bonds_Å": {"C2–C6": 1.5, "Rh1–O7": 2.07, "C6–O7": 1.27, "C6–C8": 1.45, "C8–C10": 1.47, "C10–C11": 1.51, "Rh1–O15": 2.13, "C10–O15": 1.26, "C16–O17": 1.19}, "bader_charge_e": -0.19, "bader_charges_e": {"Rh1": 0.51, "C2": 0.01, "C6": 0.77, "O7": -1.06, "C8": -0.12, "C10": 0.82, "C11": 0.0, "O15": -1.07, "C16": 0.75, "O17": -1.08}, "work_function_eV": {"clean": 5.42, "with_it": 4.88}, "d_band_centre_of_the_bonded_atoms_when_clean_eV": -1.77, "largest_move_of_a_slab_atom_Å": 0.2, "wavenumbers_cm-1": "70i 52 56 72 90 100 135 151 158 164 166 173 211 218 231 236 268 320 357 382 426 495 552 601 653 806 890 911 972 978 989 998 1146 1199 1329 1335 1349 1393 1399 1412 1419 1448 1501 1739 2921 2930 2980 2997 3016 3041 3043", "structure_Å": "Rh1 0.00 0.00 1.98; C2 -3.13 2.75 3.25; H3 -3.03 2.91 4.33; H4 -3.38 3.72 2.78; H5 -3.94 2.03 3.07; C6 -1.82 2.22 2.73; O7 -1.69 0.95 2.71; C8 -0.75 3.15 2.43; H9 -0.99 4.19 2.69; C10 0.60 2.76 2.88; C11 1.51 3.85 3.37; H12 1.30 4.81 2.88; H13 1.34 3.97 4.46; H14 2.56 3.57 3.23; O15 0.99 1.57 3.02; C16 1.09 -2.34 1.66; O17 1.18 -2.60 2.82; Rh(s) 1.73 -1.16 0.19; Rh(s) 0.41 1.19 -0.09; Rh(s) -1.04 -1.23 0.04; Rh(s) -0.94 3.45 0.20; Rh(s) 0.39 -3.53 0.12"}}, "notes": ["Whatever has over nine atoms other than H is in a wider cell than the rest. Each energy is taken against its own cell's clean slab."], "run_times": ["a search for a fragment's poses with the learned potential PET-MAD (117 atoms): 402 s on 16 vCPUs (AMD EPYC).", "a search for a step's saddles with the learned potential PET-MAD (117 atoms): 1,116 s on 16 vCPUs (AMD EPYC).", "rev-vdW-DF2 search for a saddle and its ends in our DFT code, with the learned potential PET-MAD choosing the steps, 2 runs (117 atoms): 676 to 1,648 s each on 16 vCPUs (AMD EPYC).", "rev-vdW-DF2 relaxation of a slab in our DFT code (100 atoms): 59 s on 16 vCPUs (AMD EPYC).", "rev-vdW-DF2 single point on a slab in our DFT code, with a search for lower electronic states, 3 runs (100 to 117 atoms): 37 to 801 s each on 16 vCPUs (AMD EPYC).", "r²SCAN+rVV10 single point on a slab in our DFT code, with a search for lower electronic states, 2 runs (100 to 117 atoms): 352 to 498 s each on 16 vCPUs (AMD EPYC).", "optB88-vdW single point on a slab in our DFT code, with a search for lower electronic states, 2 runs (100 to 117 atoms): 75 to 111 s each on 16 vCPUs (AMD EPYC).", "RPBE single point on a slab in our DFT code, with a search for lower electronic states, 2 runs (100 to 117 atoms): 57 to 79 s each on 16 vCPUs (AMD EPYC).", "searches for saddles and their ends with a learned potential, and not DFT (117 atoms): 24 s on one shared H100.", "rev-vdW-DF2 force constants of an adsorbate by finite differences in our DFT code, 3 runs (117 atoms): 917 to 1,121 s each on 16 vCPUs (AMD EPYC)."]}